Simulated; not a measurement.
{"title": "A matched pair for the selective deposition of HfO₂: HfCp(NMe₂)₃, with PhNMe₂ as the inhibitor, on Ru(0001) and on HfO₂", "precursor": "HfCp(NMe₂)₃ [(cyclopentadienyl)tris(dimethylamido)hafnium]", "inhibitor": "PhNMe₂ [N,N-dimethylaniline]", "co-reactant": "H₂O [water]", "series": ["Selective deposition: HfCp(NMe₂)₃ [(cyclopentadienyl)tris(dimethylamido)hafnium], after each inhibitor, on two surfaces. The first is bare Ru(0001), and the second is amorphous HfO₂ with 6.7 OH per nm²"], "method": "Plane-wave PAW DFT, on periodic slabs. Learned potentials quenched any glass and proposed the poses and paths, and r²SCAN+rVV10 refined the lowest, so it gives the structures, bond lengths and charges. The other functionals' energies are single points on those structures, with hybrids only where the slab has a gap. A lower pose or path may exist, and only a few sorts of first reaction were searched. On a layer those were up to three sorts at what is left of the surface, and one attack on the inhibitor.", "known_errors": "Such calculations failed our test of whether they predict a measured selectivity. A kinetic rule, which we fixed beforehand, turned their energies into a call of growth on one surface, on the other, or with no selectivity. It was right for 22 of 50 published cases (44%), where always saying “no selectivity” is right for 25. Of the 25 selective cases it got 6 and had 3 backwards, and it called 9 of the other 25 selective. Where all the functionals agreed it was right for 19 of 38. On 24 further cases it got 11, as does that same guess. This tests the slabs, the energies and that rule together, and says nothing of any one energy's accuracy. The simpler comparisons of rates that are given here weren't tested themselves, and neither they nor the methods' agreement should be read as a forecast of whether or where a film grows. Each surface is one small, ideal patch, which is taken to stay as it is. A rate is that of the most reactive site that was found, however scarce, so a face with few such sites can seem as reactive as one with many. Steps, grain boundaries, dirt, later reactions, the precursor's decomposition in the gas and the growth of nuclei are left out, so a ratio of first steps' rates isn't a film's selectivity. This method's transition states missed our check against measurements: r²SCAN+rVV10 put 18 of 19, mostly of small molecules on silicon and metals, lower against the gas than experiments do, and was off by 0.38 eV on average (76% of their mean size, or 3.7 decades in a rate at 250 °C), and rev-vdW-DF2 by 0.30 eV (59%). A second check judged r²SCAN+rVV10's mean errors by pass marks that we fixed beforehand. Its measurements are mostly of small molecules, and its desorptions mostly of weakly bound ones, near 200 K. The 55 free-energy barriers to desorption from metals were 22% off, mostly too high, which passes, but is no better than guessing one value for all (rev-vdW-DF2 was 30% off, mostly too low, and misses). Without Au and Ag r²SCAN+rVV10's error is 32%, which would miss. The 31 on bare oxides and graphite were 18% off, which passes (rev-vdW-DF2 was 29% off, and misses). The 20 prefactors of desorption were 1.5 decades off, mostly too high, which only just passes, but is no better than guessing one value for all. The 16 free-energy barriers to a first reaction on metals were 26% off, mostly too low, which misses (rev-vdW-DF2 was 26% off, mostly too low, and misses). The 14 free-energy barriers to a layer's decomposition on metals were 51% off, mostly too high, which misses, and is no better than guessing one value for all (rev-vdW-DF2 was 50% off, and misses). The worst was four times too high, in a perfect layer that left its fragments no free site, and 3 more layers gave no value. The 10 chances that a precursor reacts at a collision were 4.2 decades off, too high in 8, which misses, and is no better than guessing one value for all (rev-vdW-DF2 was 4.0 decades off, too high in 8, and misses). About half of those references are our estimates from the dose that saturates a face, whereas the calculation is for its best site. The 12 chances that H₂ or CH₄ reacts at a collision with a metal were 1.6 decades off, too high in 12, which passes (rev-vdW-DF2 was 1.0 decades off, too high in 10, and passes). The 43 full layers' densities were 27% off, which misses. On metals the outcome was right for 42 of 43 molecules that react on heating, and 18 of 27 that leave whole, which misses. Another 5 of its slowest cases hadn't ended. No rate was checked for a precursor of Mo, Ru or Hf, on a native oxide, or for any precursor on a layer.", "definitions": "Energies are electronic ones, in eV, with no zero-point term. A binding energy, a top and a reaction energy count from the surface and the molecule apart, and are negative where they lie lower. A reaction's top is its highest saddle, or what stands in for one, and its products may lie higher still. Its barrier is that top above the whole molecule's bound state, as it's given. No barrier was searched between that state and the gas or a path's start, so the desorption barrier is taken as the binding's size. A reaction's values are those of the site where its path was followed, and its product may lie lower at another. A table of the fastest reaction's rates takes each method's own fastest at each temperature. But on a layer each reaction's way in from the gas was followed too, and gives the top where it's the harder step. A layer's loss counts from the intact layer, with any co-reactant apart. It's that of one of the better-held molecules, so a weaker one may go sooner, and the last ones later. A method that has no value for it is given r²SCAN+rVV10's in the fates. Those and the uptakes are a freshly dosed layer's, before any co-reactant. A star marks what is bound to the surface, and ·H a molecule or ligand that has taken up a hydrogen.", "rates": {"about": "Rates are by transition-state theory, from each named method's energies on r²SCAN+rVV10's structures, with a value for each temperature. The spread is the range of the methods' logarithms. rev-vdW-DF2 and optB88-vdW are close kin, so their agreement shows little. Gases are ideal, with their translation, rigid rotation, symmetry number and spin. Calculated vibrations are r²SCAN+rVV10's harmonic ones, of the whole molecule and of the surface's light atoms that it engages. A small imaginary one counts as real, and any under 50 cm⁻¹ is raised to that. Estimated vibrations come from a rule of ours, which turns a gas's rigid motions into soft vibrations and is fitted to calculated ones, so their prefactors are only typical ones. On 919 calculated states, most of them outside that fit, it misses the free energy's thermal part by 12% on average (about 13-fold in a rate at 280 °C), and by far more with bulky ligands, so it's shifted to match a like calculated state where there is one. For a bulky precursor that is bonded or reacting on an insulator's layer, that shift instead comes from fits of ours to how tightly its structure is held, made on about 4,000 calculated states. With each face left out in turn, they miss those states' thermal part by 5% on average (about threefold in a rate at 250 °C). They're less sure in the most crowded states, and at a top that is no saddle. On a conductor's layer the same fits are used, and are less sure, since they were made on insulators. They're corrected there by half of their mean miss on the clean face, for that precursor or else for others. Every site is taken to cover 0.2 nm², to match the calculated one, to ignore its neighbours and to trap each molecule that strikes it while it's empty. Desorption follows from that by detailed balance. “At once” marks a constant over kT/h, about 10¹³ s⁻¹, where this theory fails and no spread is given. A reaction's rate is how fast an unreacted site is converted for good, if that were its only reaction. A product can fall back until its by-product leaves, or until a further step uses it up, which is assumed to take a second. Only the time that a site spends unreacted is counted, so a rate can exceed that step's. A layer's group that leaves as a molecule counts as lost only once it's in the gas. An H atom that splits off an arriving molecule on a metal is assumed not to return. The rate includes the wait for a molecule, so it can't exceed the collisions, and methods that all reach that limit may still differ on the barrier. Tunnelling, other conformers and a weakly bound molecule's free gliding are left out, so the spread isn't the whole error. These are single steps on an ideal face, and not rates of growth.", "celsius": [150, 250, 350], "pressures_Pa": {"precursor": 10, "inhibitor": 100, "co-reactant": 100}}, "surfaces": {"Ru(0001)": {"is": "bare Ru(0001)", "work_function_eV": {"r²SCAN+rVV10": 5.15}}, "HfO₂": {"is": "amorphous HfO₂ with 6.7 OH per nm²", "note": "This is one patch of 1.2 nm² of one glass, whose sites differ from each other and from other patches'.", "slab's_band_edges_from_the_vacuum_eV": {"r²SCAN+rVV10": {"highest_filled": -5.69, "lowest_empty": -1.4}, "HSE06-D3(BJ)": {"highest_filled": -6.39, "lowest_empty": -1.07}}}}, "precursor_on_the_clean_surfaces": {"HfO₂": {"cell": "1.19 nm², 105 atoms before the gas, 1×1 k-points and 540 eV", "doubts": ["Some of these results are doubtful; see the notes after them."], "whole_molecule": {"held_by": "1 bond between its Hf and the face's O, 1 bond between its N and the face's Hf and 1 hydrogen bond between its N and the face's H", "shortest_distances_Å": {"its Hf to the face's O": 2.12, "its N to the face's Hf": 2.43, "its N to the face's H": 1.7}, "its_most_stretched_bond": "Hf–N, by 14%", "bader_charge_of_the_bound_molecule_e": 0.07, "binding_energy_eV": {"r²SCAN+rVV10": -1.75, "rev-vdW-DF2": -1.42, "optB88-vdW": -1.76, "HSE06-D3(BJ)": -1.78, "ωB97M-V": -1.88, "spread": "0.46 eV (26%)"}, "vibrations": "calculated"}, "fastest_reaction_by_r²SCAN+rVV10_at_250_C": {"equation": "O–H* + HfCp(NMe₂)₃ → O–Hf(C₅H₅)(NMe₂)₂* + HNMe₂", "doubts": ["Some of these results are doubtful; see the notes after them."], "sort": "exchange of its NMe₂ with the face's O–H", "lengths_at_its_top_Å": {"O–H, parting": 1.12, "H–N, forming": 1.45, "Hf–O, forming": 2.11}, "reaction_energy_with_the_by_product_in_the_gas_eV": {"r²SCAN+rVV10": -1.68, "rev-vdW-DF2": -1.4, "optB88-vdW": -1.63, "HSE06-D3(BJ)": -1.87, "ωB97M-V": -1.83, "spread": "0.47 eV (28%)"}, "the_same_with_the_product_settled_to_a_lower_form_which_the_rates_do_not_use_eV": {"r²SCAN+rVV10": -1.89, "rev-vdW-DF2": -1.62, "optB88-vdW": -1.85, "HSE06-D3(BJ)": -2.09, "ωB97M-V": -2.02, "spread": "0.47 eV (25%)"}, "desorption_barrier_of_the_by_product_eV": {"r²SCAN+rVV10": 0.79, "rev-vdW-DF2": 0.63, "optB88-vdW": 0.79, "HSE06-D3(BJ)": 0.6, "ωB97M-V": 0.87, "spread": "0.27 eV (34%)"}, "vibrations": "calculated", "log10_prefactor_per_second_at_250_C": 12.5, "notes_on_the_results": {"doubts": ["Another proposed path, which might be lower, came to nothing in DFT."]}}, "other_reactions": [{"equation": "HfCp(NMe₂)₃ → Hf(C₅H₅)(NMe₂)₂* + NMe₂*", "doubts": ["Some of these results are doubtful; see the notes after them."], "notes_on_the_results": {"doubts": ["No barrier was found.", "At 250 °C its product mostly falls back.", "Its path starts from a shallow minimum 1.08 eV above the bound molecule in r²SCAN+rVV10, so a molecule that has settled needs at least that much.", "On its path the molecule comes near its periodic image, so the values include that contact.", "Its reaction energy is that of a lower form of the product, to which no way was calculated."]}}, {"equation": "O–H* + HfCp(NMe₂)₃ → O–Hf(NMe₂)₃* + CpH", "doubts": ["Some of these results are doubtful; see the notes after them."], "r²SCAN+rVV10": {"reaction_energy_with_the_by_product_in_the_gas_eV": -0.36, "the_same_with_the_product_settled_to_a_lower_form_which_the_rates_do_not_use_eV": -1.19}, "notes_on_the_results": {"doubts": ["On its path the molecule comes near its periodic image, so the values include that contact."]}}], "notes_on_the_results": {"doubts": ["The face has rearranged under the bound molecule, in that 1 of its Hf–O bonds parted. The binding includes that, and no barrier to it was searched for."]}}}, "inhibitor_on_the_clean_surfaces": {"Ru(0001)": {"cell": "1.01 nm², 64 atoms before the gas, 3×3 k-points and 510 eV", "whole_molecule": {"held_by": "3 bonds between its C and the face's Ru and 1 bond between its N and the face's Ru", "shortest_distances_Å": {"its C to the face's Ru": 2.15, "its N to the face's Ru": 2.27}, "its_most_stretched_bond": "C–C, by 4%", "bader_charge_of_the_bound_molecule_e": -0.35, "binding_energy_eV": {"r²SCAN+rVV10": -3.63, "rev-vdW-DF2": -3.11, "optB88-vdW": -2.86, "spread": "0.77 eV (21%)"}, "vibrations": "calculated", "desorption": {"log10_prefactor_per_second_at_250_C": 20.0, "log10_rate_constant_per_second": {"r²SCAN+rVV10": [-23.2, -14.9, -9.3], "rev-vdW-DF2": [-17.1, -9.9, -5.2], "optB88-vdW": [-14.1, -7.5, -3.1], "spread": [9.1, 7.4, 6.2]}}}, "fastest_reaction_by_r²SCAN+rVV10_at_250_C": {"equation": "PhNMe₂ → C₈H₁₀N* + H*, by C–H scission", "doubts": ["Some of these results are doubtful; see the notes after them."], "sort": "scission of one of its C–H bonds", "lengths_at_its_top_Å": {"C–H, parting": 1.44}, "bader_charge_of_the_gas's_atoms_at_its_end_e": -0.87, "barrier_eV": {"r²SCAN+rVV10": 0.75, "rev-vdW-DF2": 0.73, "optB88-vdW": 0.82, "spread": "0.09 eV (12%)"}, "top_eV": {"r²SCAN+rVV10": -2.87, "rev-vdW-DF2": -2.39, "optB88-vdW": -2.04, "spread": "0.83 eV (29%)"}, "reaction_energy_eV": {"r²SCAN+rVV10": -3.85, "rev-vdW-DF2": -3.3, "optB88-vdW": -2.95, "spread": "0.90 eV (23%)"}, "vibrations": "calculated", "log10_prefactor_per_second_at_250_C": 12.9, "notes_on_the_results": {"doubts": ["By r²SCAN+rVV10 at 250 °C its H could return within a second, so its rate holds only if that H is carried off."]}}, "log10_rate_of_the_fastest_reaction_per_site_per_second": {"r²SCAN+rVV10": [5.1, 5.3, 5.3], "rev-vdW-DF2": [5.2, 5.3, 5.3], "optB88-vdW": [4.5, 5.3, 5.3], "spread": [0.7, 0.0, 0.0]}}, "HfO₂": {"cell": "1.19 nm², 105 atoms before the gas, 1×1 k-points and 540 eV", "whole_molecule": {"held_by": "1 bond between its N and the face's Hf", "shortest_distances_Å": {"its N to the face's Hf": 2.76}, "its_most_stretched_bond": "N–C, by 3%", "bader_charge_of_the_bound_molecule_e": 0.04, "binding_energy_eV": {"r²SCAN+rVV10": -1.23, "rev-vdW-DF2": -0.96, "optB88-vdW": -1.25, "HSE06-D3(BJ)": -1.33, "ωB97M-V": -1.39, "spread": "0.43 eV (35%)"}, "vibrations": "calculated", "desorption": {"log10_prefactor_per_second_at_250_C": 18.7, "log10_rate_constant_per_second": {"r²SCAN+rVV10": [5.5, 8.0, 9.7], "rev-vdW-DF2": [8.7, 10.6, 11.9], "optB88-vdW": [5.3, 7.8, 9.6], "HSE06-D3(BJ)": [4.3, 7.0, 8.9], "ωB97M-V": [3.6, 6.5, 8.5], "spread": [5.1, 4.1, 3.4]}}}, "reactions": "None was found, of the sorts that are searched."}}, "inhibitor_layers": {"Ru(0001)": {"form": "a layer of C₈H₁₀N from PhNMe₂, held by C–Ru and N–Ru bonds (PhNMe₂ → C₈H₁₀N* + ½ H₂)", "molecules_in_the_cell": 3, "molecules_per_nm2": 1.9, "height_Å": 4.2, "bonds_to_the_face": {"N–Ru": {"for_each_molecule": 1.0, "mean_Å": 2.25}, "C–Ru": {"for_each_molecule": 7.0, "mean_Å": 2.24}}, "share_of_the_face_hidden_from_above": 0.9, "widest_opening_from_above_Å": 1.9, "widest_opening_with_one_missing_Å": 6.9, "energy_of_adding_the_first_eV": {"r²SCAN+rVV10": -3.36, "rev-vdW-DF2": -2.94, "optB88-vdW": -2.65, "spread": "0.71 eV (21%)"}, "loss_by_H₂O": {"equation": "C₈H₁₀N* + H₂O → PhNMe₂ + OH*", "doubts": ["Some of these results are doubtful; see the notes after them."], "top_eV": {"r²SCAN+rVV10": 0.51, "rev-vdW-DF2": 0.66, "optB88-vdW": 0.65, "spread": "0.15 eV (29%)"}, "note": "In r²SCAN+rVV10 its top is crossed far faster than this, and the rate is set by the escape of what leaves.", "reaction_energy_with_the_by_product_adsorbed_eV": {"r²SCAN+rVV10": -0.67, "rev-vdW-DF2": -0.48, "optB88-vdW": -0.59, "spread": "0.19 eV (28%)"}, "reaction_energy_with_the_by_product_in_the_gas_eV": {"r²SCAN+rVV10": 1.49, "rev-vdW-DF2": 1.25, "optB88-vdW": 1.01, "spread": "0.48 eV (32%)"}, "vibrations": "calculated", "log10_rate_per_molecule_per_second": {"r²SCAN+rVV10": [-9.2, -5.6, -3.3], "rev-vdW-DF2": [-6.6, -4.8, -3.8], "optB88-vdW": [-6.0, -4.6, -3.7], "spread": [3.2, 1.0, 0.5]}, "notes_on_the_results": {"doubts": ["A stretch of its way has no located saddle, and a higher one may lie there.", "The layer is crowded, in that its weakest molecule gains 1.3 eV less than a lone one in r²SCAN+rVV10. Any one molecule's loss can relieve that, so a fast loss may only thin the layer."]}}}, "HfO₂": {"no_layer": "No layer was built, since by r²SCAN+rVV10 the whole molecule leaves within a second even at 100 °C, and no reaction that was found would leave a lasting product within an hour at 1 kPa and up to 400 °C."}}, "precursor_on_a_full_layer": {"Ru(0001)": {"cell": "1.57 nm², with 157 atoms in the slab and its layer, 2×2 k-points and a cutoff of 510 eV", "whole_molecule": {"held_by": "no bond or hydrogen bond, going by distances", "shortest_distances_Å": {"its H to an inhibitor's H": 2.02}, "height_of_its_Hf_above_the_undisturbed_layer's_highest_heavy_atom_Å": 3.1, "bader_charge_of_the_bound_molecule_e": -0.01, "binding_energy_eV": {"r²SCAN+rVV10": -0.87, "rev-vdW-DF2": -0.67, "optB88-vdW": -0.95, "spread": "0.28 eV (32%)"}, "vibrations": "estimated", "desorption": {"log10_prefactor_per_second_at_250_C": 19.1, "log10_rate_constant_per_second": {"r²SCAN+rVV10": [10.1, 11.9, 13.0], "rev-vdW-DF2": [12.4, "at once", "at once"], "optB88-vdW": [9.2, 11.1, 12.4], "spread": [3.2, null, null]}}}, "fastest_reaction_by_r²SCAN+rVV10_at_250_C": {"equation": "HfCp(NMe₂)₃ → C₁₁H₂₂HfN₃* + H*, by C–H scission", "doubts": ["Some of these results are doubtful; see the notes after them."], "sort": "scission of one of its C–H bonds", "lengths_at_its_top_Å": {"C–H, parting": 2.03}, "barrier_eV": {"r²SCAN+rVV10": 1.47, "rev-vdW-DF2": 1.44, "optB88-vdW": 1.52, "spread": "0.08 eV (5%)"}, "top_eV": {"r²SCAN+rVV10": 0.6, "rev-vdW-DF2": 0.77, "optB88-vdW": 0.57, "spread": "0.20 eV (33%)"}, "reaction_energy_eV": {"r²SCAN+rVV10": 0.03, "rev-vdW-DF2": 0.23, "optB88-vdW": 0.02, "spread": "0.21 eV"}, "vibrations": "estimated", "log10_prefactor_per_second_at_250_C": 11.3, "notes_on_the_results": {"doubts": ["By r²SCAN+rVV10 at 250 °C its H could return within a second, so its rate holds only if that H is carried off.", "Its product has a HfC₁₁H₂₂N₃ with no bond to the face or the layer. Whether that would stay wasn't calculated."]}}, "log10_rate_of_the_fastest_reaction_per_site_per_second": {"r²SCAN+rVV10": [-9.8, -8.7, -7.9], "rev-vdW-DF2": [-11.7, -10.2, -9.2], "optB88-vdW": [-9.4, -8.4, -7.6], "spread": [2.3, 1.8, 1.6]}}}, "precursor_on_a_layer_with_one_molecule_missing": {"Ru(0001)": {"cell": "1.57 nm², with 138 atoms in the slab and its layer, 2×2 k-points and a cutoff of 510 eV", "not_searched": ["No further reaction was searched, since in the learned potential the precursor reacts freely with the face itself."], "whole_molecule": {"held_by": "no bond or hydrogen bond, going by distances", "shortest_distances_Å": {"its H to the face's Ru": 2.44}, "height_of_its_Hf_above_the_undisturbed_layer's_highest_heavy_atom_Å": 1.5, "bader_charge_of_the_bound_molecule_e": -0.07, "binding_energy_eV": {"r²SCAN+rVV10": -1.41, "rev-vdW-DF2": -1.12, "optB88-vdW": -1.43, "spread": "0.31 eV (22%)"}, "vibrations": "estimated", "desorption": {"log10_prefactor_per_second_at_250_C": 19.1, "log10_rate_constant_per_second": {"r²SCAN+rVV10": [3.6, 6.6, 8.6], "rev-vdW-DF2": [7.0, 9.4, 10.9], "optB88-vdW": [3.4, 6.4, 8.5], "spread": [3.6, 3.0, 2.4]}}}, "fastest_reaction_by_r²SCAN+rVV10_at_250_C": {"equation": "HfCp(NMe₂)₃ → C₁₁H₂₂HfN₃* + H*, by C–H scission", "sort": "scission of one of its C–H bonds", "lengths_at_its_top_Å": {"C–H, parting": 1.47}, "barrier_eV": {"r²SCAN+rVV10": 0.01, "rev-vdW-DF2": 0.09, "optB88-vdW": 0.32, "spread": "0.31 eV"}, "top_eV": {"r²SCAN+rVV10": -1.4, "rev-vdW-DF2": -1.03, "optB88-vdW": -1.11, "spread": "0.37 eV (26%)"}, "reaction_energy_eV": {"r²SCAN+rVV10": -2.24, "rev-vdW-DF2": -1.8, "optB88-vdW": -1.88, "spread": "0.44 eV (20%)"}, "vibrations": "estimated"}, "log10_rate_of_the_fastest_reaction_per_site_per_second": {"r²SCAN+rVV10": [4.1, 4.1, 4.0], "rev-vdW-DF2": [4.1, 4.1, 4.0], "optB88-vdW": [4.1, 4.1, 4.0], "spread": [0.0, 0.0, 0.0]}}}, "comparison": {"about": "These are calculated steps on ideal slabs, and no forecast of whether or where a film grows, even where the methods agree. A rule that we built on such steps called 22 of 50 published cases of selective deposition rightly (44%), where always saying “no selectivity” gets 25. What follows comes from the same states as the rates above. The precursor's uptake is how often an empty site gains it for at least a second. Where the bound molecule stays that long, every collision is assumed to count, less any that a calculated saddle before that state turns back. Otherwise it's the collisions times the chance of its likeliest reaction that leaves its central atom there. It has a range where a product can fall back or carry that atom off, or where the whole molecule, if it ignored its neighbours, would fill most sites but leaves within a second, as the further step that uses that state up takes a second or no time. Where r²SCAN+rVV10 has a by-product leave within that second, its calculated exit is the further step, and gives no range. By our own criterion the inhibitor stays where a lone molecule takes the layer's form within 100 s at 100 Pa, and then can't return to the gas within a second. A form that loses an H to a metal, or an acidic one to a bare metallic nitride's N or a metal's adsorbed O (whose hop to the metal is assumed), stays instead unless it's over 0.2 eV uphill in free energy, with that H adsorbed or gone as H₂ at 0.1 Pa, and always where we lack the H's energy. The layer is then taken to be complete, unless heat removes one of its molecules, or takes one over the top of a scission on a metal (other than a β hydrogen's), within a second, which may only thin it, and the precursor then has no rate. Nor has it where a form that wouldn't last crosses such a top, or loses one of two fragments other than H, sooner than it returns to the gas. Otherwise, where no form stays the surface is taken to be clean, though a few molecules may still break there, and where only another form does, whose layer wasn't calculated, the precursor has no rate. A layer is full by our own cut-off on what a further molecule gains, and a missing molecule's site is as it was before the inhibitor came. Further bonds, cross-links and reactions of a molecule's leftover ligands are left out, and only a few sorts of loss were searched. A form that has given off a by-product is assumed not to return, though on a hydroxylated oxide it might, by taking a neighbouring OH's proton.", "the_inhibitor's_fate": {"Ru(0001)": {"note": "These leave out its decomposition, which has no calculated rate.", "r²SCAN+rVV10": ["stays unless it decomposes", "stays unless it decomposes", "stays unless it decomposes"], "rev-vdW-DF2": ["stays unless it decomposes", "stays unless it decomposes", "stays unless it decomposes"], "optB88-vdW": ["stays unless it decomposes", "stays unless it decomposes", "stays unless it decomposes"]}, "HfO₂": {"r²SCAN+rVV10": ["doesn't stay", "doesn't stay", "doesn't stay"], "rev-vdW-DF2": ["doesn't stay", "doesn't stay", "doesn't stay"], "optB88-vdW": ["doesn't stay", "doesn't stay", "doesn't stay"], "HSE06-D3(BJ)": ["doesn't stay", "doesn't stay", "doesn't stay"], "ωB97M-V": ["doesn't stay", "doesn't stay", "doesn't stay"]}}, "log10_of_the_precursor's_uptake_on_Ru(0001)_over_that_on_HfO₂": {"without the inhibitor": {"r²SCAN+rVV10": [0.0, 0.0, 0.0], "rev-vdW-DF2": [0.0, 0.0, 0.3], "optB88-vdW": [0.0, 0.0, 0.0], "spread": [0.0, 0.0, 0.3]}}, "at_250_C": {"the inhibitor": "By r²SCAN+rVV10, on Ru(0001) the inhibitor stays unless it decomposes, and on HfO₂ it doesn't stay. On Ru(0001) no rate is given for the layer's loss by heat.", "without the inhibitor": "By r²SCAN+rVV10, on Ru(0001) the precursor binds by 3.5 eV and stays, and is assumed to be taken up at every collision, which is an upper limit, as any barrier on its way in is left out. On HfO₂ the precursor is taken up by reacting (O–H* + HfCp(NMe₂)₃ → O–Hf(C₅H₅)(NMe₂)₂* + HNMe₂), at about 10^4 s⁻¹. Its calculated uptake is within tenfold on the two by all 3 methods. It's over 1 s⁻¹ on both by all 3 methods."}}, "run_times": {"about": "Measured hours of all the calculations that this pair draws on, most of which other records share. A card is a GPU.", "programs": ["dft", "dft", "PET-MAD-S 1.6.0", "simple-dftd3 1.7"], "r²SCAN+rVV10": {"core_hours": 1659.2, "card_hours": 0.13}, "rev-vdW-DF2": {"core_hours": 167.37}, "optB88-vdW": {"core_hours": 188.88}, "HSE06-D3(BJ)": {"core_hours": 2.83, "card_hours": 0.1}, "ωB97M-V": {"core_hours": 8.77, "card_hours": 0.23}, "searches, and other runs": {"core_hours": 467.88, "card_hours": 0.23}}}